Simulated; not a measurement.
{"formula": "BaAmVO4", "space_group": "I4mm", "property": "relaxed structure and formation energy", "method": {"name": "r²SCAN+U (U = 1 eV on V)", "program": "dft", "known_error": "On oxides and halides with a U in our tests, it missed measured formation enthalpies by 0.03 eV per atom and volumes by 1% on average."}, "notes": ["DFT took every step of the relaxation. No distortion of lower symmetry was looked for, except any that an order of spins or orbitals brings, so the crystal may be unstable against one.", "The values with spin–orbit coupling rest on a further run, with no atom moved and the spins started along c. All the others leave it out. With Pa to Cm we haven't tested the coupling's effect on the formation energy against measurement, and it can differ much between functionals and between programs.", "The hull is built from a list of measured and predicted phases of these elements, in the same method. Most of those were relaxed by a learned potential and then loosely by DFT, which in a few left the potential's cell as it was.", "The energies of the metals with a U, and of O₂, F₂ and Cl₂, each have a shift that is fitted to measured formation enthalpies.", "The density takes Am's mass number as 243.", "The states at the Fermi level are averaged over about 0.1 eV.", "A label such as O1 counts that element's sites, in the structure's order.", "Our list of phases has no other structure of this formula, so none was compared.", "Nearly all the compounds of Am from which the hull is built are copies of like elements' compounds, so a missing competing phase is likelier than usual.", "A partly filled 5f shell has several states in r²SCAN, and a calculation can end in one that is up to 0.1 eV per atom above the lowest, with another gap and another ranking of the magnetic orders. In our tests against measurement, r²SCAN bound trivalent americium too weakly, by about 0.8 eV for each Am atom, and tetravalent by 0.4. So it can make americium divalent where it really isn't.", "The moments on americium are the spins alone, without the orbital moment. In trivalent americium, the usual kind, the orbital moment cancels the spin, so americium may really have no moment.", "Americium has no stable isotope, so this crystal is radioactive.", "r²SCAN puts the filled 5f levels of americium too high and the empty ones too low, which can close a gap, and then makes its magnetic order unreliable.", "r²SCAN+U can choose the wrong magnetic order, or give one to a crystal that really has none."], "caution": "Some of these results are doubtful; see the notes after them.", "structure": {"cell": {"a": 3.878, "c": 12.932}, "sites": [["Ba", "2a", 0, 0, 0], ["Am", "2a", 0, 0, 0.2901], ["V", "2a", 0, 0, 0.6495], ["O", "2a", 0, 0, 0.4775], ["O", "2a", 0, 0, 0.8042], ["O", "4b", 0, 0.5, 0.1571]], "relaxed_in": "r²SCAN+U (U = 1 eV on V)", "before_relaxation": {"source": "a guess, made by putting other elements into another crystal's structure, with its cell estimated from like compounds, by learned potentials and a fit to DFT's volumes", "space_group": "I4mm", "cell": {"a": 3.888, "c": 12.974}, "sites": [["Ba", "2a", 0, 0, 0], ["Am", "2a", 0, 0, 0.2891], ["V", "2a", 0, 0, 0.6516], ["O", "2a", 0, 0, 0.4843], ["O", "2a", 0, 0, 0.8042], ["O", "4b", 0, 0.5, 0.1565]]}}, "values": {"formation_energy_eV_per_atom": -2.923, "energy_above_hull_meV_per_atom": 55, "band_gap_eV": 0.0, "states_at_fermi_level_per_eV_per_atom": 0.63, "unenhanced_sommerfeld_coefficient_mJ_per_K2_per_mol_of_atoms": 1.5, "density_g_per_cm3": 8.46, "volume_Å3_per_atom": 13.89, "magnetic_order": "ferromagnetic", "kind_of_order_is_decided_in_this_method": false, "net_moment_μB_per_formula_unit": 8.0, "formation_energy_with_spin_orbit_eV_per_atom": -2.936, "band_gap_with_spin_orbit_eV": 0.0, "states_at_fermi_level_with_spin_orbit_per_eV_per_atom": 0.67, "dimensions_of_bonding": 3, "is_polar": true, "nearest_neighbours_Å": {"V–O": 1.94, "Am–O": 2.42, "Ba–O": 2.53}, "neighbours": {"Ba": "9 O (1 at 2.53, 4 at 2.76 and 4 at 2.81 Å)", "Am": "9 O (1 at 2.42, 4 at 2.59 and 4 at 2.75 Å)", "V": "6 O (4 at 1.94, 1 at 2.00 and 1 at 2.22 Å) [VO₆ octahedron, uneven bonds]", "O1": "1 V at 2.22 Å, 1 Am at 2.42 Å and 4 Ba at 2.76 Å", "O2": "1 V at 2.00 Å, 1 Ba at 2.53 Å and 4 Am at 2.75 Å", "O3": "2 V at 1.94 Å (174° apart), 2 Am at 2.59 Å and 2 Ba at 2.81 Å"}, "shortest_distances_of_other_pairs_Å": {"Am–V": 3.29, "Ba–V": 3.35, "Ba–Am": 3.75, "Ba–Ba": 3.88, "Am–Am": 3.88, "V–V": 3.88}, "lowest_mixture_of_other_formulas": [{"formula": "Ba3V2O8", "space_group": "R-3m", "share_of_atoms": 0.464, "formation_energy_eV_per_atom": -3.077, "structure_is_from": "the Materials Project"}, {"formula": "Am2O3", "space_group": "Ia-3", "share_of_atoms": 0.357, "formation_energy_eV_per_atom": -3.304}, {"formula": "Ba2VO4", "space_group": "P2_1/c", "share_of_atoms": 0.125, "formation_energy_eV_per_atom": -2.958, "structure_is_from": "the Materials Project"}, {"formula": "V", "share_of_atoms": 0.054}], "energy_above_that_mixture_meV_per_atom": 55}, "notes_on_the_results": {"notes": ["Through its 9 O, Ba shares faces with 4 Ba, 1 Am and 4 V, edges with 4 Am, and corners with 4 Ba, 4 Am and 1 V. Through its 9 O, Am shares faces with 1 Ba, 4 Am and 4 V, edges with 4 Ba, and corners with 4 Ba, 4 Am and 1 V. Through its 6 O, V shares faces with 4 Ba and 4 Am, and corners with 1 Ba, 1 Am and 4 V (V–O–V 174°).", "The formation energy is relative to bcc Ba, distorted double hcp Am (antiferromagnetic in r²SCAN, unlike the real metal), V's fitted energy and O₂'s fitted energy.", "The relaxed crystal is itself among the listed phases, one built by analogy with a form of BaEuVO₄.", "The lowest calculated mixture of competing phases rests on the fitted energy of V, with which that metal's compounds are usually off by 0.1 eV for each of its atoms, and seldom by over 0.3. Alloys and other metal-rich compounds of V are left out in r²SCAN+U, and one of them might lower the mixture.", "The magnetic order is undecided, since the lowest states are too close to rank with confidence.", "The V ions lie on a symmetry axis and, by a rough count from the net moment, may have their d level partly filled. Uniform strains that split it led to no clearly lower state, but no run started from a Jahn–Teller distortion that alternates from ion to ion. So r²SCAN+U could have missed a gap that needs such a distortion, or an order of the orbitals or charges.", "Occupations of the d shells' natural orbitals, out of 1 for each spin, with U = 1 eV on V: V, majority 0.79 × 2, 0.39, 0.29, 0.27 and minority 0.25, 0.24, 0.12, 0.10 × 2.", "The electrons with a U may settle in several states, and this is the lowest that a search found in this cell.", "The crystal comes out as a metal with its U, which suits insulators: a U favours moments, and an order of charges or orbitals that would open a gap can be missed."]}, "run_times": {"relaxation_and_ground_state": ["r²SCAN+U single point, 27 runs (spin-polarised): from 14 s (7 atoms, 75 k-points, light settings) to 2.1 min (14 atoms, 128 k-points, light settings) on 4 vCPUs (Intel Xeon), summing to 27 min.", "r²SCAN+U single point, 9 runs (spin-polarised): from 17 s (14 atoms, 144 k-points, light settings) to 12 min (28 atoms, 294 k-points) on 16 vCPUs, summing to 32 min.", "r²SCAN+U search for the lowest filling of the orbitals, 3 runs (spin-polarised, light settings): from 15 s (7 atoms, 32 k-points) to 3.7 min (14 atoms, 16 k-points) on 4 vCPUs (Intel Xeon), summing to 5.2 min.", "r²SCAN+U relaxation, 6 runs (spin-polarised): from 89 s (7 atoms, 400 k-points, 8 steps) to 2.0 h (28 atoms, 294 k-points, 18 steps) on 16 vCPUs (Intel Xeon), summing to 2.9 h.", "r²SCAN+U single point with band energies (7 atoms, 1,176 k-points, bands at 210 k-points, spin-polarised): 33 s on 16 vCPUs (Intel Xeon).", "r²SCAN+U single point with band energies (7 atoms, 1,176 k-points, bands at 12 k-points, spin-polarised): 1.9 min on 4 vCPUs (Intel Xeon).", "r²SCAN+U single point with density of states (7 atoms, 243 k-points, 1,944-point k-mesh for the density of states, spin-polarised): 25 s on 16 vCPUs (Intel Xeon).", "r²SCAN+U+SOC single point with density of states (7 atoms, 243 k-points, 1,944-point k-mesh for the density of states): 81 s on 16 vCPUs (Intel Xeon).", "Together these used 57 vCPU-hours."]}}